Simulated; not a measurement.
{"fragment": "PtCp", "formula": "PtC5H5", "abbreviations": {"Cp": "cyclopentadienyl, C5H5"}, "face": "PtSi(011)", "about": "Part of a network of reactions for the thermal atomic layer deposition of PtSi on itself. The slab was cut from the crystal at rev-vdW-DF2's lattice (a = 5.657, b = 3.626, c = 5.967 Å), and is 8.2 Å thick, with its lowest 50% of atoms held and Si outermost. In rev-vdW-DF2 it had the lowest surface energy of 37 endings of 9 low-index faces that aren't polar, each in its smallest cell, at chemical potentials midway between those of the film's equilibria with its two neighbouring solids. In rev-vdW-DF2's tests of this slab with Cl, CO and an adatom, a finer k-mesh than the energies' moved an energy of adsorption by up to 0.02 eV (1.4%), and more held layers by 0.11 eV (9.7%), where the percentages are of those energies' mean size.", "method": "Plane-wave PAW DFT. rev-vdW-DF2 made the structures and vibrations, from starts that learned potentials proposed, and r²SCAN+rVV10, optB88-vdW and RPBE are single points on those structures. optB88-vdW is close kin to rev-vdW-DF2, so their agreement shows little, and RPBE has no dispersion, so it binds large fragments too weakly. A star marks what is adsorbed. Each fragment is alone in its cell on a clean face, where a film that grows is crowded and rough. Energies are electronic, with no zero-point energy unless they say so. The slab is Pt48Si48, with its lowest 48 atoms held, in a cell of 1.58 nm² by 25 Å, with a dipole correction. Its k-mesh is 2×2 shifted for structures and 2×2 shifted for energies, which are extrapolated from a Gaussian smearing of 0.2 eV. Each energy had a search for lower electronic states. rev-vdW-DF2's also tested for a magnet, and the other methods have spin only where it found one. Free molecules and solids were relaxed in rev-vdW-DF2 too, in cells and meshes of their own, and each method has one cutoff for them and the slab. Atoms count as bonded within 1.22 times the sum of their covalent radii plus 0.1 Å, and hollows of different stacking aren't told apart. Wavenumbers are with the slab held still, so by the reduced mass the stretch of a bond to one of its atoms is too low, by up to about half where that atom is much the lighter.", "search": "The learned potential PET-MAD relaxed 112 starts, which were made by docking it at random sites. It then tried 96 changes to the lowest. Another learned potential relaxed 144 more starts. DFT relaxed 5 of the proposed structures.", "known_errors": ["Against 9 binding energies of H, O and small molecules on Ru, Rh and Ir, derived from measurements, the mean absolute error was 0.33 eV (29% of the mean size) in rev-vdW-DF2, 0.49 (43%) in r²SCAN+rVV10, 0.33 (29%) in optB88-vdW and 0.29 (25%) in RPBE. In rev-vdW-DF2, all of them were too strong. RPBE's error is mostly that of NH₃ and two alkanes, which it binds too weakly or not at all. In rev-vdW-DF2, 7 differences between them of over 0.2 eV (0.61 on average) were 25% off, and 100% had the right sign. So rev-vdW-DF2 missed our pass mark (0.2 eV and 25%, with differences under 50% off and 85% right in sign). Trends between faces are barely tested. No measured case had a halogen, a precursor or a large ligand, or was on Mo or a compound.", "In all 26 whole reactions that were checked against tabulated enthalpies (of metal halides, carbonyls and RuO₄), all four methods put the way from the gaseous precursor to the film too far uphill, by a mean 1.6 to 1.9 eV a molecule (47% to 57% of the mean size). Their spread doesn't show this error, and how it's shared among the steps is unknown.", "A random 75 early fragments were searched again, about three times as hard and from another seed. In rev-vdW-DF2 that found a state over 0.1 eV lower (3% of a mean formation energy) in 6 of them, by at most 0.8 eV. The larger ones among them had had about 50 to 65 starts on PET-MAD, where later ones have 112."], "formation_energy_eV": {"reaction": "Pt(solid) + 5 CH4(g) → Pt(Cp)* + 7.5 H2(g)", "rev-vdW-DF2": 4.86, "r²SCAN+rVV10": 5.32, "optB88-vdW": 4.91, "RPBE": 6.24, "range": "1.38 eV, 26% of their mean size (0.46 eV without RPBE)", "signs": "agree"}, "in_rev-vdW-DF2": {"bonded": "Pt to 4 Pt and 2 Si; C to 1 Si (×2)", "bonds_to_the_slab_Å": {"Pt1–Si(s)": [2.35, 2.54], "Pt1–Pt(s)": [2.83, 2.85, 2.86, 3.02], "C2–Si(s)": [2.01], "C10–Si(s)": [1.99]}, "own_bonds_Å": {"C2–C4": 1.47, "Pt1–C6": 2.32, "C4–C6": 1.39, "Pt1–C8": 2.17, "C6–C8": 1.45, "C2–C10": 1.57, "C8–C10": 1.54}, "bader_charge_e": -1.36, "bader_charges_e": {"Pt1": -0.42, "C2": -0.5, "C4": -0.04, "C6": -0.07, "C8": -0.06, "C10": -0.55}, "work_function_eV": {"clean": 5.07, "with_it": 4.41}, "d_band_centre_of_the_bonded_atoms_when_clean_eV": -3.4, "largest_move_of_a_slab_atom_Å": 0.28, "poses_and_their_eV_above_it_on_the_structures_mesh": [["Pt to 4 Pt and 2 Si; C to 1 Si (×2)", 0.0], ["Pt to 4 Pt and 2 Si; C to 1 Si", 0.05], ["Pt to 2 Pt and 2 Si; C to 1 Si", 0.14], ["Pt to 2 Pt and 2 Si", 0.23], ["Pt to 2 Pt and 2 Si; C to 1 Si", 0.23]], "structure_Å": "Pt1 0.00 0.00 0.57; C2 2.27 -2.21 1.79; H3 3.04 -2.88 2.20; C4 2.04 -0.98 2.56; H5 2.84 -0.35 2.95; C6 0.68 -0.69 2.68; H7 0.27 0.10 3.30; C8 -0.10 -1.68 1.95; H9 -1.14 -1.90 2.20; C10 0.85 -2.86 1.67; H11 0.73 -3.55 2.53; Si(s) -0.08 0.26 -1.95; Pt(s) 0.84 -1.90 -1.39; Pt(s) 0.19 2.51 -1.09; Pt(s) 2.34 0.55 -0.91; Pt(s) -2.14 -0.99 -1.03; Si(s) -1.89 1.33 0.11; Si(s) 2.93 -1.72 -0.05; Si(s) 0.64 -3.94 0.01"}, "run_times": ["a search for a fragment's poses with the learned potential PET-MAD (107 atoms): 737 s on 16 vCPUs (AMD EPYC).", "relaxations with a learned potential, and not DFT (107 atoms): 33 s on one shared H100.", "rev-vdW-DF2 relaxation of a slab, 6 runs (96 to 107 atoms): 43 to 1,344 s each on 16 vCPUs (AMD EPYC, Intel Xeon).", "rev-vdW-DF2 single point on a slab, with a search for lower electronic states, 4 runs (96 to 107 atoms): 25 to 913 s each on 16 vCPUs (AMD EPYC, Intel Xeon).", "r²SCAN+rVV10 single point on a slab, with a search for lower electronic states, 2 runs (96 to 107 atoms): 137 to 182 s each on 16 vCPUs (AMD EPYC).", "optB88-vdW single point on a slab, with a search for lower electronic states, 2 runs (96 to 107 atoms): 42 to 96 s each on 16 vCPUs (AMD EPYC, Intel Xeon).", "RPBE single point on a slab, with a search for lower electronic states, 2 runs (96 to 107 atoms): 25 to 66 s each on 16 vCPUs (AMD EPYC, Intel Xeon).", "rev-vdW-DF2 force constants of an adsorbate by finite differences in the DFT code, 2 runs (107 atoms): 710 to 861 s each on 16 vCPUs (AMD EPYC, Intel Xeon)."]}